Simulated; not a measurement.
{"formula": "U2Pt2In", "space_group": "P4/mbm", "property": "surface energy and work function", "of": {"face": "(1 1 0)", "termination": "half a plane of In, with U at 0.86 Å beneath it as cut"}, "method": {"name": "r²SCAN on a slab", "program": "dft", "known_error": "In our r²SCAN tests on four faces of Fe and Ni, work functions were 0.25 to 1.0 eV too low, and Fe's mean surface energy matched measurement; other magnets' are untested."}, "notes": ["The slab was started in the crystal's magnetic order, and no other was tried at the face.", "Its f electrons can settle in other orbitals than the crystal's, which isn't checked directly. In our tests that moved a metal's surface energy by about 0.1 J/m², and made an oxide's far too high.", "The surface stress is rough: in our test on one face of a metal, it went from 0.8 to 1.9 N/m with the mesh and the thickness.", "The moments are sizes, for each element's outermost atoms, however deep those lie. Each is within a sphere whose radius is about 0.4 of its atom's shortest bond, so a change in that bond at the face changes the value by that alone.", "The cut leaves half of one plane on each side, and a face that ends in a whole plane can have very different values.", "The cut breaks 19.5 U–In (3.42 to 3.45 Å), 9.7 Pt–In (3.04 to 3.05 Å), 9.7 U–Pt (2.86 Å) and 4.9 In–In (3.73 Å) bonds per nm², for the two new faces together.", "The slab is bare and stoichiometric. A learned potential (PET-OMat) chose its cut and starting positions, from which r²SCAN relaxed it. A reconstruction may have been missed, and no other thickness was tried.", "The values leave out spin–orbit coupling.", "The remaining notes are on the crystal's structure and ground state.", "A partly filled 5f shell has several states in r²SCAN, and a calculation can end in one that is up to 0.1 eV per atom above the lowest, with another gap and another ranking of the magnetic orders. In our tests, r²SCAN's volumes for metals with moments on uranium ran from 4% too small to 7% too large.", "DFT can miss strong correlation in the 5f bands of uranium, so the real states at the Fermi level may be quite different.", "r²SCAN can give a metal moments that are too large, or that the real one lacks, and can choose the wrong order."], "caution": "Some of these results are doubtful; see the notes after them.", "values": {"surface_energy_J_per_m2": 1.5, "work_function_eV": 3.9, "tensile_surface_stress_averaged_over_directions_N_per_m": 0.8, "outer_atoms_move_out_from_slab_middle_A": {"In": -0.07}, "moment_within_spheres_of_topmost_atoms_μB": {"U": 2.57}, "their_moment_within_spheres_in_the_crystal_μB": {"U": 2.17}}, "structure": {"cell": {"a": 7.784, "c": 3.733}, "sites": [["U", "4g", 0.1721, 0.6721, 0], ["Pt", "4h", 0.3689, 0.8689, 0.5], ["In", "2b", 0, 0, 0.5]], "relaxed_in": "r²SCAN", "starting_structure": "a calculated one from the Materials Project", "slab": {"atoms": 40, "thickness_A": 11.0, "surface_cell": {"a": 7.47, "b": 11.01, "gamma": 90.0}}}, "ground_state": {"method": "r²SCAN", "program": "dft", "energy_above_hull_meV_per_atom": 0, "magnetic_order": "antiferromagnetic"}, "notes_on_the_results": {"notes": ["Those differ slightly, which adds to the error of any difference between the runs, and can by itself fail a check.", "Another cut of this face gives 1.41 J/m², as the mean of its two sides.", "Another cut of this face, which the learned potential puts about as low or lower, wasn't calculated to the end or failed a check.", "The remaining notes are on the crystal's structure and ground state.", "The ground state's moments on uranium are the spins alone, without the orbital moments that spin–orbit coupling brings. The real moments on uranium, and their order, may be quite different, and in many such metals they vanish.", "In its magnetic order, a distortion shifts atoms by up to 0.01 Å, which is averaged out in the structure that is given."]}, "run_times": {"this_property": ["The learned potential PET-OMat, first guess at the structure, which DFT may not use (20 atoms): 7 s on 4 vCPUs (AMD EPYC).", "The learned potential PET-OMat, screening and relaxations of candidate slabs, 3 runs (at most 96 atoms): from 84 s (1 face) to 3.2 min (8 faces) on 16 vCPUs (AMD EPYC), summing to 6.3 min.", "r²SCAN relaxation in a fixed cell, 2 runs (40 atoms, 20 k-points, spin-polarised, cell with vacuum, 6 steps): 10 to 11 min each on 16 vCPUs (AMD EPYC).", "r²SCAN single point, 4 runs (spin-polarised): from 4.7 min (20 atoms, 546 k-points) to 12 min (40 atoms, 40 k-points, cell with vacuum) on 16 vCPUs (AMD EPYC), summing to 31 min.", "r²SCAN relaxation in a fixed cell, with its SCF unconverged, 4 runs (40 atoms, spin-polarised, cell with vacuum): from 16 min (25 k-points) to 71 min (20 k-points) on 16 vCPUs, summing to 2.9 h.", "r²SCAN relaxation in a fixed cell, with its SCF unconverged, 2 runs (80 atoms, 15 k-points, spin-polarised, cell with vacuum): 18 to 34 min each on 32 vCPUs (AMD EPYC).", "r²SCAN relaxation in a fixed cell, unfinished (40 atoms, 25 k-points, spin-polarised, cell with vacuum): 5.0 h on 32 vCPUs (AMD EPYC).", "r²SCAN relaxation in a fixed cell, out of memory, 2 runs (spin-polarised, cell with vacuum): 3 s (40 atoms, 20 k-points) and 5 s (80 atoms, 15 k-points) on 32 vCPUs (AMD EPYC).", "r²SCAN relaxation in a fixed cell (40 atoms, 20 k-points, spin-polarised, cell with vacuum, 5 steps): 3.8 h on 32 vCPUs (Intel Xeon).", "r²SCAN single point, with its SCF unconverged (40 atoms, 40 k-points, spin-polarised, cell with vacuum): 71 min on 16 vCPUs (AMD EPYC).", "r²SCAN single point (40 atoms, 40 k-points, spin-polarised, cell with vacuum): 2.9 h on 32 vCPUs (Intel Xeon).", "Together these used 483 vCPU-hours.", "These runs were for 6 cuts of its faces together."]}}